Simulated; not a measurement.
{"formula": "PbMoO4", "space_group": "I4_1/a", "property": "the optical frequencies, with the atoms that move in each", "method": {"name": "lattice dynamics at Γ, starting from the crystal as relaxed in PBE+U (U = 4.38 eV on Mo)", "program": "our DFT code", "run_in": "PBE+U", "as_run": ["Our DFT code calculated the vibrations at Γ by perturbation theory in PBE+U, for the relaxed crystal."], "in_general": "The harmonic frequencies at the zone centre of the primitive cell are calculated in the ground state's own method and magnetic order, for a metal or an insulator. They leave out the longitudinal shift, anharmonicity and the rest of the zone, so they can't show that a crystal is stable. Against 15 or more crystals' measurements, r²SCAN's and HSE06's highest frequency was typically 2 or 3% off, more if soft. Our DFT code gives the force constants, or VASP the forces on displaced atoms, from which our own scripts take them. The scripts impose the crystal's symmetry and the acoustic sum rule, and find the modes."}, "notes": ["Our DFT code calculated the vibrations at Γ by perturbation theory in PBE+U, for the relaxed crystal."], "structure": {"origin_choice": 2, "cell": {"a": 5.514, "c": 12.299}, "sites": [["Pb", "4a", 0, 0.25, 0.125], ["Mo", "4b", 0, 0.25, 0.625], ["O", "16f", 0.1357, 0.0159, 0.7051]], "relaxed_in": "PBE+U (U = 4.38 eV on Mo)", "starting_structure": "a measured one from the Crystallography Open Database"}, "values": {"lowest_optical_vibration_at_Γ_in_cm⁻¹": 51, "highest_vibration_at_Γ_without_the_longitudinal_shift_in_cm⁻¹": 857}, "notes_on_the_results": {"notes": ["Optical vibrations at Γ in cm⁻¹, each with the element that has the largest share of its kinetic energy: 51 (×2, 95% Pb), 52 (43% Pb), 60 (89% Pb), 69 (×2, 37% Pb), 78 (65% Mo), 104 (×2, 49% Mo), 108 (×2, 93% O), 165 (100% O), 182 (×2, 84% O), 209 (100% O), 253 (84% O), 288 (×2, 81% O), 301 (99% O), 303 (100% O), 342 (96% O), 344 (×2, 91% O), 356 (96% O), 369 (100% O), 736 (×2, 76% O), 741 (80% O), 743 (×2, 76% O), 762 (75% O), 855 (100% O), 857 (100% O). In a polar crystal these are the transverse frequencies.", "Each element's frequency in cm⁻¹, if one of its atoms moved in every primitive cell, all in step, with the other atoms held, as a root mean square over sites and directions: Pb 59, Mo 381 and O 462. The root mean square of all the frequencies at Γ, with the three acoustic ones as zero, is 409 cm⁻¹."]}, "run_times": {"this_calculation": ["Our DFT code, PBE+U DFPT Γ-point phonons with their ground state (12 atoms, 75 k-points): 34 s on 16 vCPUs (Intel Xeon)."]}}